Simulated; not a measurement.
{"series": "Wet etching by H₂O₂, keeping its O–O bond, with 3 further water molecules: Si(NH₂)₃ bound to SiH₃ through a bridge", "what_changes": "the bridge", "about": "These values are gathered from the members' own records, and the series may have further members that aren't given here. A pair of members is compared in the methods that have both. The methods disagree on it if two put it in opposite orders, each by more than any stated margin, and it's otherwise too close to tell if one is within that margin. Signs are counted likewise. A percentage is null where the mean size is within the margin. Agreement between methods doesn't show that they're right.", "quantities": [{"quantity": "the free-energy barrier at 25 °C, in kJ/mol, as the largest rise from the separate reactants, their complex or an intermediate", "methods_and_checks": ["Each cluster is a free molecule, whose name gives the bond that breaks after a dash, or as atoms 1 and 2 of its SMILES, and one step's rate isn't a film's etch rate. The functionals' values are def2-TZVPD single points by PySCF 2.15.1, in SMD water unless another continuum is named, on B3LYP-D4's structures, which a learned potential proposed, and with B3LYP-D4's vibrations. Any CCSD(T) is Psi4 1.11's DLPNO, with MP2's correction to the basis limit and ωB97M-V's solvation. The separate reactants are the cluster alone, and the etchant with its waters, each at 1 mol/L but for water, which is pure. Every method's barrier is along the path whose top is the lowest found by ωB97M-V, though it may start from a minimum beside that path, and every method's highest free energy is on that same path, which needn't be the lowest by the other methods. These calculations missed their check against measurements. ωB97M-V's barriers are 13 kJ/mol (17%) off on average for molecules in water, and order 49 of 53 clearly different pairs rightly, but its differences are about as far off as the measured ones are large. Against films' etch rates it's 27 kJ/mol (30%) off for Si, Ge and their compounds, and 44 (54%) too low for metals' oxides. It orders only 24 of 35 clear pairs of films rightly, and wrongly makes nitride faster than silica in dilute HF, and Ge slower than Si in H₂O₂."]}, {"quantity": "the path's highest free energy above the separate reactants at 25 °C, in kJ/mol", "methods_and_checks": ["Each cluster is a free molecule, whose name gives the bond that breaks after a dash, or as atoms 1 and 2 of its SMILES, and one step's rate isn't a film's etch rate. The functionals' values are def2-TZVPD single points by PySCF 2.15.1, in SMD water unless another continuum is named, on B3LYP-D4's structures, which a learned potential proposed, and with B3LYP-D4's vibrations. Any CCSD(T) is Psi4 1.11's DLPNO, with MP2's correction to the basis limit and ωB97M-V's solvation. The separate reactants are the cluster alone, and the etchant with its waters, each at 1 mol/L but for water, which is pure. Every method's barrier is along the path whose top is the lowest found by ωB97M-V, though it may start from a minimum beside that path, and every method's highest free energy is on that same path, which needn't be the lowest by the other methods. These calculations missed their check against measurements. ωB97M-V's barriers are 13 kJ/mol (17%) off on average for molecules in water, and order 49 of 53 clearly different pairs rightly, but its differences are about as far off as the measured ones are large. Against films' etch rates it's 27 kJ/mol (30%) off for Si, Ge and their compounds, and 44 (54%) too low for metals' oxides. It orders only 24 of 35 clear pairs of films rightly, and wrongly makes nitride faster than silica in dilute HF, and Ge slower than Si in H₂O₂."], "members": [{"member": "Si(NH₂)₃–NHSiH₃", "ωB97M-V": 54.5, "PBE0-D3(BJ)": 51.7, "r²SCAN-D4": 44.1, "LC-ωPBE-D3(BJ)": 53.6, "ωB97M-V in C-PCM": 62.3}, {"member": "Si(NH₂)₃–N(SiH₃)₂", "ωB97M-V": 58.0, "PBE0-D3(BJ)": 54.4, "r²SCAN-D4": 45.4, "LC-ωPBE-D3(BJ)": 56.8, "ωB97M-V in C-PCM": 69.3}], "agreement": {"margin": 4.0, "all methods": {"on_each_member's_sign": {"agree": 2, "disagree": 0}, "on_each_pair's_order": {"agree": 0, "disagree": 0, "too_close_to_tell": 1}}, "PBE0-D3(BJ) against ωB97M-V": {"on_each_member's_sign": {"agree": 2, "disagree": 0}, "on_each_pair's_order": {"agree": 0, "disagree": 0, "too_close_to_tell": 1}, "mean_difference": -3.2, "mean_absolute_difference_as_percent_of_the_mean_size": 5.7, "mean_absolute_difference_in_changes_between_members_as_percent_of_their_mean_size": null}, "r²SCAN-D4 against ωB97M-V": {"on_each_member's_sign": {"agree": 2, "disagree": 0}, "on_each_pair's_order": {"agree": 0, "disagree": 0, "too_close_to_tell": 1}, "mean_difference": -11.5, "mean_absolute_difference_as_percent_of_the_mean_size": 20.4, "mean_absolute_difference_in_changes_between_members_as_percent_of_their_mean_size": null}, "LC-ωPBE-D3(BJ) against ωB97M-V": {"on_each_member's_sign": {"agree": 2, "disagree": 0}, "on_each_pair's_order": {"agree": 0, "disagree": 0, "too_close_to_tell": 1}, "mean_difference": -1.05, "mean_absolute_difference_as_percent_of_the_mean_size": 1.9, "mean_absolute_difference_in_changes_between_members_as_percent_of_their_mean_size": null}, "ωB97M-V in C-PCM against ωB97M-V": {"on_each_member's_sign": {"agree": 2, "disagree": 0}, "on_each_pair's_order": {"agree": 0, "disagree": 0, "too_close_to_tell": 1}, "mean_difference": 9.55, "mean_absolute_difference_as_percent_of_the_mean_size": 17.0, "mean_absolute_difference_in_changes_between_members_as_percent_of_their_mean_size": null}}}, {"quantity": "the free energy of the whole reaction with the neutral reagent, between separate molecules with no explicit water at 25 °C, in kJ/mol", "methods_and_checks": ["Each cluster is a free molecule, whose name gives the bond that breaks after a dash, or as atoms 1 and 2 of its SMILES, and one step's rate isn't a film's etch rate. The functionals' values are def2-TZVPD single points by PySCF 2.15.1, in SMD water unless another continuum is named, on B3LYP-D4's structures, which a learned potential proposed, and with B3LYP-D4's vibrations. Any CCSD(T) is Psi4 1.11's DLPNO, with MP2's correction to the basis limit and ωB97M-V's solvation. The separate reactants are the cluster alone, and the etchant with its waters, each at 1 mol/L but for water, which is pure.", "Against eight measured equilibria, ωB97M-V's net reactions are 28 kJ/mol (109%) too favourable for the four in which HF replaces a borate's OH, and 6 (47%) off on average for the rest."], "members": [{"member": "Si(NH₂)₃–NHSiH₃", "ωB97M-V": -26.0, "PBE0-D3(BJ)": -21.9, "r²SCAN-D4": -31.1, "LC-ωPBE-D3(BJ)": -20.0, "CCSD(T)": -24.3, "ωB97M-V in C-PCM": -28.7}, {"member": "Si(NH₂)₃–N(SiH₃)₂", "ωB97M-V": -25.9, "PBE0-D3(BJ)": -21.2, "r²SCAN-D4": -32.1, "LC-ωPBE-D3(BJ)": -17.4, "CCSD(T)": -25.8, "ωB97M-V in C-PCM": -28.6}], "agreement": {"margin": 4.0, "all methods": {"on_each_member's_sign": {"agree": 2, "disagree": 0}, "on_each_pair's_order": {"agree": 0, "disagree": 0, "too_close_to_tell": 1}}, "PBE0-D3(BJ) against ωB97M-V": {"on_each_member's_sign": {"agree": 2, "disagree": 0}, "on_each_pair's_order": {"agree": 0, "disagree": 0, "too_close_to_tell": 1}, "mean_difference": 4.4, "mean_absolute_difference_as_percent_of_the_mean_size": 17.0, "mean_absolute_difference_in_changes_between_members_as_percent_of_their_mean_size": null}, "r²SCAN-D4 against ωB97M-V": {"on_each_member's_sign": {"agree": 2, "disagree": 0}, "on_each_pair's_order": {"agree": 0, "disagree": 0, "too_close_to_tell": 1}, "mean_difference": -5.65, "mean_absolute_difference_as_percent_of_the_mean_size": 21.8, "mean_absolute_difference_in_changes_between_members_as_percent_of_their_mean_size": null}, "LC-ωPBE-D3(BJ) against ωB97M-V": {"on_each_member's_sign": {"agree": 2, "disagree": 0}, "on_each_pair's_order": {"agree": 0, "disagree": 0, "too_close_to_tell": 1}, "mean_difference": 7.25, "mean_absolute_difference_as_percent_of_the_mean_size": 27.9, "mean_absolute_difference_in_changes_between_members_as_percent_of_their_mean_size": null}, "CCSD(T) against ωB97M-V": {"on_each_member's_sign": {"agree": 2, "disagree": 0}, "on_each_pair's_order": {"agree": 0, "disagree": 0, "too_close_to_tell": 1}, "mean_difference": 0.9, "mean_absolute_difference_as_percent_of_the_mean_size": 3.5, "mean_absolute_difference_in_changes_between_members_as_percent_of_their_mean_size": null}, "ωB97M-V in C-PCM against ωB97M-V": {"on_each_member's_sign": {"agree": 2, "disagree": 0}, "on_each_pair's_order": {"agree": 0, "disagree": 0, "too_close_to_tell": 1}, "mean_difference": -2.7, "mean_absolute_difference_as_percent_of_the_mean_size": 10.4, "mean_absolute_difference_in_changes_between_members_as_percent_of_their_mean_size": null}}}]}